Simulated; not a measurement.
{"fragment": "CCHNC", "formula": "C3HN", "face": "CoSi(100)", "about": "Part of a network of reactions for the thermal atomic layer deposition of CoSi on itself. The slab was cut from the crystal at rev-vdW-DF2's lattice (a = 4.419 Å), and is 7.5 Å thick, with its lowest 50% of atoms held and Co and Si outermost. In rev-vdW-DF2 it had the lowest surface energy, by only 1 to 3%, of 29 endings of 6 low-index faces that aren't polar, each in its smallest cell, at chemical potentials midway between those of the film's equilibria with its two neighbouring solids. In rev-vdW-DF2's tests of this slab with Cl, CO and an adatom, a finer k-mesh than the energies' moved an energy of adsorption by up to 0.008 eV (0.5%), a wider cell (where the site was the same) by 0.005 eV (0.3%), and more held layers by 0.01 eV (0.7%), where the percentages are of those energies' mean size. The clean slab has no moment in rev-vdW-DF2, but r²SCAN+rVV10 has a magnetic state that is 20 meV an atom lower, which isn't used.", "method": "Plane-wave PAW DFT. rev-vdW-DF2 made the structures and vibrations, from starts that learned potentials proposed, and r²SCAN+rVV10, optB88-vdW and RPBE are single points on those structures. optB88-vdW is close kin to rev-vdW-DF2, so their agreement shows little, and RPBE has no dispersion, so it binds large fragments too weakly. A star marks what is adsorbed. Each fragment is alone in its cell on a clean face, where a film that grows is crowded and rough. Energies are electronic, with no zero-point energy unless they say so. The slab is Co48Si48, with its lowest 48 atoms held, in a cell of 1.17 nm² by 25 Å, with a dipole correction. Its k-mesh is 2×2 shifted for structures and 3×3 for energies, which are extrapolated from a Gaussian smearing of 0.2 eV. Each energy had a search for lower electronic states. rev-vdW-DF2's also tested for a magnet, and the other methods have spin only where it found one. Free molecules and solids were relaxed in rev-vdW-DF2 too, in cells and meshes of their own, and each method has one cutoff for them and the slab. Atoms count as bonded within 1.22 times the sum of their covalent radii plus 0.1 Å, and hollows of different stacking aren't told apart. Wavenumbers are with the slab held still, so by the reduced mass the stretch of a bond to one of its atoms is too low, by up to about half where that atom is much the lighter.", "search": "The learned potential PET-MAD relaxed 112 starts, which were made by docking it at random sites. It then tried 64 changes to the lowest. Another learned potential relaxed 144 more starts. DFT relaxed 5 of the proposed structures.", "known_errors": ["Against 9 binding energies of H, O and small molecules on Ru, Rh and Ir, derived from measurements, the mean absolute error was 0.33 eV (29% of the mean size) in rev-vdW-DF2, 0.49 (43%) in r²SCAN+rVV10, 0.33 (29%) in optB88-vdW and 0.29 (25%) in RPBE. In rev-vdW-DF2, all of them were too strong. RPBE's error is mostly that of NH₃ and two alkanes, which it binds too weakly or not at all. In rev-vdW-DF2, 7 differences between them of over 0.2 eV (0.61 on average) were 25% off, and 100% had the right sign. So rev-vdW-DF2 missed our pass mark (0.2 eV and 25%, with differences under 50% off and 85% right in sign). Trends between faces are barely tested. No measured case had a halogen, a precursor or a large ligand, or was on Mo or a compound.", "A random 75 early fragments were searched again, about three times as hard and from another seed. In rev-vdW-DF2 that found a state over 0.1 eV lower (3% of a mean formation energy) in 6 of them, by at most 0.8 eV. The larger ones among them had had about 50 to 65 starts on PET-MAD, where later ones have 112."], "first_starts_that_became_something_else_on_PET-MAD": {"CHCNC*": 2, "cyclo[CCCHN]*": 1}, "formation_energy_eV": {"reaction": "3 CH4(g) + NH3(g) → CCHNC* + 7 H2(g)", "rev-vdW-DF2": 5.13, "r²SCAN+rVV10": 5.72, "optB88-vdW": 5.12, "RPBE": 6.37, "range": "1.25 eV, 22% of their mean size (0.60 eV without RPBE)", "signs": "agree"}, "in_rev-vdW-DF2": {"bonded": "C to 2 Co and 1 Si; C to 1 Co (×2)", "bonds_to_the_slab_Å": {"C1–Si(s)": [1.83], "C1–Co(s)": [1.96, 1.96], "C2–Co(s)": [2.21], "C5–Co(s)": [1.8]}, "own_bonds_Å": {"C1–C2": 1.41, "C2–H3": 1.09, "C2–N4": 1.4, "N4–C5": 1.22}, "bader_charge_e": -1.42, "bader_charges_e": {"C1": -1.04, "C2": 0.35, "H3": 0.07, "N4": -1.34, "C5": 0.54}, "work_function_eV": {"clean": 4.79, "with_it": 4.79}, "d_band_centre_of_the_bonded_atoms_when_clean_eV": -1.15, "largest_move_of_a_slab_atom_Å": 0.31, "wavenumbers_cm-1": "133 274 290 348 406 421 457 497 683 797 1002 1235 1333 1797 3068", "poses_and_their_eV_above_it_on_the_structures_mesh": [["C to 2 Co and 1 Si; C to 1 Co (×2)", 0.0], ["C to 2 Co and 1 Si; C to 1 Co (×2)", 0.06], ["C to 1 Co and 2 Si; C to 1 Co", 0.32], ["C to 2 Co and 2 Si; C to 1 Co (×2)", 0.52], ["C to 1 Co and 1 Si; C to 1 Co", 0.54]], "structure_Å": "C1 0.00 0.00 0.91; C2 0.91 -0.38 1.92; H3 0.59 -1.01 2.76; N4 2.08 0.34 2.15; C5 2.93 0.95 1.52; Co(s) 0.26 1.05 -0.73; Si(s) -1.57 -0.46 0.11; Co(s) 0.93 -1.45 -0.02; Co(s) 3.88 1.53 0.11"}, "run_times": ["a search for a fragment's poses with the learned potential PET-MAD (101 atoms): 795 s on 16 vCPUs (AMD EPYC).", "relaxations with a learned potential, and not DFT (101 atoms): 20 s on one shared H100.", "rev-vdW-DF2 relaxation of a slab, 6 runs (96 to 101 atoms): 26 to 158 s each on 16 vCPUs (AMD EPYC, Intel Xeon).", "rev-vdW-DF2 single point on a slab, with a search for lower electronic states, 3 runs (96 to 101 atoms): 18 to 621 s each on 16 vCPUs (AMD EPYC).", "r²SCAN+rVV10 single point on a slab, with a search for lower electronic states, 2 runs (96 to 101 atoms): 173 to 205 s each on 16 vCPUs (AMD EPYC).", "optB88-vdW single point on a slab, with a search for lower electronic states, 2 runs (96 to 101 atoms): 42 to 91 s each on 16 vCPUs (AMD EPYC).", "RPBE single point on a slab, with a search for lower electronic states, 2 runs (96 to 101 atoms): 36 to 76 s each on 16 vCPUs (AMD EPYC).", "rev-vdW-DF2 force constants of an adsorbate by finite differences in the DFT code (101 atoms): 729 s on 16 vCPUs (AMD EPYC)."]}